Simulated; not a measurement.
{"film": "amorphous In–Ga–Zn oxide (In:Ga:Zn = 3:2:1)", "defect": "an oxygen vacancy", "method": "Plane-wave PAW DFT in VASP 6.6.1, with the potentials In_d, Ga_d_GW, Zn, O and H, at 450 eV, in a periodic amorphous cell of about 72 metal atoms, made self-consistent at the one k-point (¼, ¼, ¼). Each run begins with a rough one in PBEsol, which in a charged cell gives a BRMIX warning, as it starts from neutral atoms. Every run is a single point at a structure that r²SCAN relaxed in our DFT code, in a cell that a learned potential had quenched. A defect's structure is a minimum from a search about one site. It needn't be the lowest there, nor its charge the stable one. The cell has one defect for about 100 O, and a uniform background cancels any charge. Its O are matched to the perfect film's by the least movement, which also names any vacant site, and a distance from the defect is from the nearest of that site and its H. r²SCAN and LAK are meta-GGAs, and HSE06 is a screened hybrid. A shift is a core electron's binding energy, as XPS sees it, less its element's mean in the perfect cell. An initial-state shift has no hole, and is that of the depth of r²SCAN's 1s level, for the metals too. A shift with the hole comes from the cost in total energy of taking an electron from one atom's O 1s, In 3d, Ga 2p or Zn 2p shell and out of the cell, while the valence electrons relax, without spin, and the atoms and the other core electrons are held. That cost less the 1s level's depth is set against its mean over eight O, or two atoms of that metal, drawn at random from the perfect cell, and the difference is added to the initial-state shift. A defect's cell is aligned with the perfect one on the levels of the half of the atoms that lie furthest from the defect. The atoms described are any hydroxyl's O, the nearest metal to any H on metal and, where electrons are trapped, the nearby metal or pair of metals whose spheres gain most s electrons in r²SCAN. Beside an H, those must also match the metals that hold the electrons in our DFT code. If that leaves no O or no metal, the most changed one is added, which is that within 4 Å whose 1s level the defect moves most, up or down. In, Ga and Zn count as bonded to O within 2.65, 2.35 and 2.5 Å, and to H within 2.45, 2.2 and 2.25, and H to O within 1.3.", "film's_making": "The film is modelled by 8 cubic, periodic and stoichiometric cells of 174 atoms, with no surface and no hydrogen of their own. A learned potential cooled each from a melt, at 10 K/ps from 1,900 to 700 K, at no pressure. r²SCAN relaxed the cells to zero pressure, though a cube keeps a shear stress of about 1 GPa, and aged them: it put a vacancy (neutral, and +2) or a proton at each O, or a hydride beside each metal atom, relaxed, undid that and relaxed again, and kept any form that was over 0.04 eV lower with no O–O or metal–metal bond. A wider search can still find lower ones. A sputtered or ALD film isn't made so, and its structure may differ.", "known_errors": "An initial-state shift can have the wrong sign beside a defect: in our first 450 or so defects, r²SCAN's hole added 0.4 to 1.0 eV at a hydroxyl, and took 0.3 to 1.0 eV from a metal with trapped electrons, 0.2 ± 0.1 from a hydride's metal and 0.1 ± 0.2 from an O beside a vacancy. Beside a charged defect that was alone, with no free carriers, the shifts would be roughly 0.2 eV higher for each positive charge and lower for each negative one, which can be 100% of them, and that isn't added. The few drawn atoms leave the zero of the shifts with a hole unsure by about 0.04 eV, or 8% of a shift of 0.5 eV. In five defects' cells, a cutoff of 600 eV or four k-points moved r²SCAN's shifts by at most 0.01 eV, or 2% of their mean size. Between gases, such shifts were within about 5% of those of PySCF with all electrons, though each metal had only two or three gases. No larger cell was tried, and no second code has repeated a film.", "lab_check": "Against hydroxyls' measured O 1s shifts in eight crystalline hydroxides and oxyhydroxides, r²SCAN's were 14% (0.16 eV) off on average, mostly too small, which passes our bar of 25%. LAK's and HSE06's were 12% off. In amorphous InGaZnO₄, ZnGa₂O₄ and ZnAl₂O₄, seven separations of O 1s from a metal's line, less the same in that metal's own oxide, were 92% (0.23 eV) off in r²SCAN, which misses that bar, though the sources themselves scatter by 0.1 to 0.3 eV. The shifts of metal–metal bonds in GaSe and InSe had the right sign and were 33% too small, but are too few for a test. No shift at a vacancy or a hydride was checked.", "series": "XPS shifts: oxygen vacancies in amorphous In–Ga–Zn oxide (In:Ga:Zn = 3:2:1)", "cell": {"name": "cell 4, site 78", "atoms_with_no_defect": "In36 Ga24 Zn12 O102", "side_Å": 13.03, "film's_density_g/cm³": 6.15}, "charge": "+2", "metals_about_the_vacant_site_in_the_perfect_film": "InGa2Zn", "atoms_within_4_Å_of_the_defect_or_described_below,_by_their_numbers_in_this_cell,_xyz_in_Å": "the vacant site: 0.00 0.00 0.00; O 83: 0.22 2.14 0.70; In 27: 0.56 -0.54 -2.13; Ga 53: 1.64 0.95 1.28; Ga 51: -0.89 2.11 -0.79; O 97: -1.35 -1.27 -1.62; O 148: 0.56 1.51 -2.02; O 157: 2.24 -0.96 1.07; O 72: 0.43 0.35 2.64; O 125: -2.42 1.19 -0.41; Zn 64: -2.75 -0.66 -0.38; O 134: 0.97 -2.53 -1.09; Ga 55: 1.40 -2.60 0.71; Zn 62: -0.59 -1.31 2.73; O 86: 3.01 1.38 0.08; O 112: 0.09 -2.87 1.94; Zn 66: -0.68 2.27 2.54; O 76: 2.67 -0.61 -2.18; Ga 44: -0.73 -3.03 -1.66; O 77: -2.41 -0.79 2.57; In 30: 2.67 2.35 -1.71", "atoms": [{"line": "O 1s of atom 83", "is": "the most changed O within 4 Å", "neighbours_(and_how_many_O_each_metal_has)": "Ga at 1.86 Å (4 O), Ga at 1.94 Å (5 O), Zn at 2.05 Å (5 O), In at 2.36 Å (6 O)", "from_the_defect_Å": 2.26, "in_the_perfect_film": "Ga at 1.85 Å (5 O), Ga at 2.04 Å (5 O), Zn at 2.05 Å (5 O), In at 2.15 Å (6 O)", "moved_from_there_Å": 0.32, "initial-state_shift_in_r²SCAN_eV": 0.51, "of_which_the_change_from_the_perfect_film_eV": 0.43, "shift_with_the_hole_eV": {"r²SCAN": 0.59, "LAK": 0.6, "HSE06": 0.61}}, {"line": "In 3d of atom 27", "is": "the most changed metal within 4 Å", "neighbours": "O at 2.05, 2.11, 2.11, 2.13 and 2.28 Å; nearest metal Ga at 2.84 Å", "from_the_defect_Å": 2.27, "in_the_perfect_film": "O at 2.12, 2.12, 2.14, 2.17, 2.22 and 2.23 Å; nearest metal Ga at 2.86 Å", "moved_from_there_Å": 0.18, "initial-state_shift_in_r²SCAN_eV": 0.47, "of_which_the_change_from_the_perfect_film_eV": 0.5, "shift_with_the_hole_eV": {"r²SCAN": 0.5, "LAK": 0.49, "HSE06": 0.54}}], "other_atoms_within_4_Å": {"columns": "the atom (and its neighbours), its distance from the defect in Å, its initial-state shift in r²SCAN, and the change in that from the perfect film, in eV", "rows": ["Ga 53 (5 O) 2.29 0.32 0.25", "Ga 51 (4 O, was 5 O) 2.42 0.38 0.27", "O 97 (InGaZn) 2.46 0.03 0.21", "O 148 (In3Ga) 2.59 0.85 0.31", "O 157 (InGa2, was In2Ga2) 2.66 0.56 0.11", "O 72 (InGaZn2) 2.70 0.44 0.14", "O 125 (InGaZn) 2.73 -0.04 0.33", "Zn 64 (3 O, was 4 O) 2.86 0.55 0.35", "O 134 (InGa2) 2.92 0.47 0.17", "Ga 55 (4 O) 3.04 -0.09 0.11", "Zn 62 (4 O) 3.09 0.23 0.28", "O 86 (In2GaZn) 3.32 0.05 -0.36", "O 112 (InGaZn) 3.46 -0.17 0.20", "Zn 66 (5 O) 3.48 0.44 0.30", "O 76 (In2Ga) 3.49 -0.05 0.07", "Ga 44 (4 O) 3.53 0.04 0.12", "O 77 (In2Zn) 3.61 0.00 0.20", "In 30 (5 O) 3.94 0.73 -0.10"]}, "initial-state_shifts_in_r²SCAN_of_the_cell's_101_O": {"mean_change_from_the_perfect_film_of_the_11_within_4_Å_eV": 0.16, "greatest_eV": {"here": 0.85, "at_the_same_sites_in_the_perfect_film": 0.91}, "number_over_+0.8_eV": {"here": 3, "at_the_same_sites_in_the_perfect_film": 1}}, "rough_addition_to_the_shifts_beside_the_defect_if_it_were_alone,_with_no_background_or_free_carriers,_as_a_point_charge_in_the_film's_calculated_static_permittivity_eV": 0.37, "mean_seconds_for_one_hole_on_16_vCPUs,_with_the_last_two_starting_from_r²SCAN's_orbitals": {"the start in PBEsol": 256, "r²SCAN": 429, "LAK": 516, "HSE06": 2804}, "run_times": ["r²SCAN ground state, with core levels and field gradients, in VASP, 2 runs (173 to 174 atoms): 548 to 900 s each on 16 vCPUs (AMD EPYC).", "single points with a core hole in r²SCAN, then LAK, then HSE06, in VASP, 2 runs (173 atoms): 3,962 to 4,052 s each on 16 vCPUs (AMD EPYC).", "LAK ground state, with core levels and field gradients, in VASP (173 atoms): 959 s on 16 vCPUs (AMD EPYC).", "HSE06 ground state, with core levels and field gradients, in VASP (173 atoms): 4,415 s on 16 vCPUs (AMD EPYC)."]}